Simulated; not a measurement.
{"material": "amorphous SiO₂/largely crystalline HfO₂ with an oxide layer of 75% Ac and 25% Pm", "family": "dipole layers between amorphous silica and largely crystalline hafnia", "design": {"dopant": "Ac", "codopant": "Pm", "share": 25}, "added_cations_1e14_per_cm2": {"Ac": 5.44, "Pm": 1.81}, "method": "Learned potentials made this structure. NEP89 quenched the two films, and PET-MAD relaxed them, and then, with every mass set to 25 u, melted the middle of the stack at 5000 K, held it at 3200 K for 4.5 ps, cooled it to 1400 K in 9 ps and then to 100 K, and relaxed it. r²SCAN in our DFT code at 500 eV (PAW, Γ point, dipole correction) then relaxed it for up to 12 steps, towards 0.12 eV/Å. Atoms tagged 0 stayed where the potentials put them, and those tagged 2 moved as one body. The undoped stacks' and crystalline oxides' values were calculated beforehand in our DFT code, with the same PAW files. A threshold shift is the vacuum step of a blank, which is the same stack with a layer of HfO₂, less this stack's. The learned potential is poor for open 4f shells, so it melted La in place of Pm, and only the DFT relaxation tells the two apart. There Pm is trivalent, with its 4f electrons held in the core, so their levels are left out of the gap.", "check_against_measurements": "This method missed its check: for six elements, differences between mean shifts were 0.32 V off, where 0.25 was allowed and predicting no change gives 0.44. That supports a large change's direction, and not its size. The other quantities are unchecked. No measured shift was compared for Ac. No measured shift was compared for Pm.", "limits": "There is no silicon channel, gate metal or fixed charge, and the layer was put at the interface by hand. The potentials have no explicit long-range electrostatics. PET-MAD's energies favour large dipoles more than r²SCAN's do, so it probably exaggerates differences between layers. The slab's free faces can set its gap. The melt's height is fixed by an assumed volume for each oxide, which the added thickness mostly repeats.", "note": "This is one small glass. Its step scatters from glass to glass by 0.6 to 1.2 V, depending on the layer, so only the mean of many is a prediction. A state's shares are as our DFT code divides it among the atoms, and another division would give other shares.", "caution": "Some of these results are doubtful; see the notes after them.", "zero_of_the_shifts": "The blank only adds HfO₂ to HfO₂, which should shift nothing, yet its vacuum step lies 0.26 ± 0.05 V from that of the stack with no layer, for an unknown cause. So the zero of these shifts is unsure by about that much, and those from the blank were mostly more negative than the measured ones.", "threshold_shift_of_all_cells_V": {"mean": -0.536, "standard_error": 0.059, "cells": 127, "mean_from_the_stack_with_no_layer": -0.267}, "r2SCAN": {"vacuum_step_hafnia_less_silica_eV": -1.403, "slab_gap_eV": 3.798, "highest_filled_state_shares": {"O": 0.92, "Si": 0.01, "Hf": 0.01, "Ac": 0.05, "Pm": 0.01}, "lowest_empty_state_shares": {"O": 0.47, "Si": 0.0, "Hf": 0.28, "Ac": 0.0, "Pm": 0.24}, "threshold_shift_V": 0.034, "largest_force_left_eV_per_angstrom": 0.089, "dopants": {"Ac": {"effective_coordination_number": 5.61, "oxygen_bond_angstrom": 2.534, "share_of_its_oxygens_on_Si": 0.36, "share_of_its_oxygens_on_Hf": 0.64}, "Pm": {"effective_coordination_number": 5.25, "oxygen_bond_angstrom": 2.371, "share_of_its_oxygens_on_Si": 0.42, "share_of_its_oxygens_on_Hf": 0.58}}, "Si_O_Si_bridges": 42, "oxygens_on_one_Si": 12, "O_O_bonds": 0}, "structure_from_the_learned_potentials": {"cell_angstrom": [10.5, 10.5, 30.0], "elements": "O O Si O O O O Si Si O O Si O O O Si O O Si Si Si O O Si O O O Si O O Si Si O O O O O Si Si O O O Si Si O O Si O O Si O O O O O O O O O Si O Si Si O O O O Si Si O O Si Hf O O O Hf Hf O O O Hf O Hf O Hf Hf O O Hf Hf O O O O Hf O O O O Hf Hf O Hf Hf O O O O O O O O O Hf Hf Hf Hf O O O O O Hf O O Hf O O O O Hf O O O Hf Hf O O O Hf O O O O O O O O O O Ac Ac O Ac O Ac Ac O Ac Pm O O Pm", "tags": "10001011101011000110110111110011001110110101000100010101111001010000100011221212111121222222212221121212211211221112122212211111111212221122122111111111111111111111", "positions_angstrom": [[6.082, 3.463, 11.967], [0.514, 7.755, 8.139], [7.578, 5.099, 6.178], [5.448, 2.96, 7.532], [0.009, 8.551, 10.879], [6.96, 9.418, 5.96], [7.994, 7.6, 11.501], [7.619, 2.938, 11.805], [2.758, 0.476, 9.62], [1.35, 4.02, 5.593], [2.727, 6.307, 12.221], [0.034, 3.964, 6.578], [1.53, 1.359, 10.223], [0.476, 2.052, 12.536], [3.249, 5.728, 5.823], [6.077, 6.374, 8.431], [7.47, 6.648, 5.604], [9.682, 5.966, 9.696], [1.015, 2.612, 11.116], [3.808, 7.034, 6.588], [4.871, 2.628, 11.31], [3.772, 2.321, 12.432], [5.039, 7.69, 5.759], [0.942, 1.505, 14.017], [0.257, 5.492, 11.944], [7.829, 2.061, 10.414], [5.493, 1.122, 10.933], [5.607, 7.106, 14.135], [6.71, 7.757, 7.864], [0.316, 5.029, 7.769], [7.941, 0.71, 9.466], [6.381, 7.406, 11.279], [4.504, 6.445, 7.962], [2.979, 3.756, 7.664], [10.331, 3.418, 10.338], [5.665, 8.875, 11.113], [6.864, 8.066, 14.418], [4.164, 3.02, 8.489], [9.686, 4.839, 10.853], [9.206, 9.351, 12.901], [4.05, 3.232, 5.341], [1.819, 6.039, 9.771], [5.555, 2.891, 5.925], [9.022, 8.902, 11.348], [9.461, 0.794, 8.772], [3.743, 1.508, 8.897], [9.966, 0.881, 7.242], [8.12, 9.962, 10.489], [0.534, 10.145, 6.929], [2.902, 4.169, 6.073], [2.411, 9.718, 8.669], [6.145, 6.41, 10.028], [6.595, 4.036, 5.413], [5.744, 6.664, 12.547], [0.008, 2.388, 6.965], [5.74, 1.013, 15.408], [4.109, 7.682, 14.381], [8.364, 4.413, 11.651], [2.103, 3.832, 11.308], [0.559, 6.25, 8.78], [9.084, 4.483, 6.012], [4.918, 10.24, 11.57], [1.488, 8.949, 7.583], [4.515, 3.547, 9.986], [8.576, 0.774, 6.432], [6.12, 1.372, 5.75], [6.996, 5.216, 7.713], [7.029, 0.372, 6.686], [1.805, 5.431, 11.29], [2.605, 8.134, 6.697], [6.599, 0.377, 8.311], [6.583, 7.89, 6.24], [1.677, 5.738, 18.126], [5.509, 4.032, 20.044], [6.561, 5.535, 24.651], [1.642, 0.287, 22.845], [6.905, 2.761, 19.391], [2.753, 9.034, 23.127], [5.912, 9.492, 17.428], [9.419, 3.785, 22.647], [5.423, 8.8, 20.306], [5.001, 0.741, 17.302], [3.431, 0.162, 18.765], [3.583, 3.745, 20.38], [4.119, 2.037, 24.616], [6.936, 9.339, 19.105], [0.167, 0.283, 24.232], [4.172, 0.287, 22.651], [9.368, 2.036, 24.607], [2.756, 2.036, 23.136], [8.003, 5.534, 23.124], [9.366, 5.539, 24.603], [6.562, 9.03, 24.652], [8.168, 7.641, 18.663], [1.31, 2.035, 24.659], [5.418, 0.281, 24.236], [4.17, 3.784, 22.652], [8.608, 10.427, 18.614], [0.899, 9.837, 17.401], [6.888, 3.782, 22.844], [9.234, 7.168, 20.493], [5.416, 7.282, 24.23], [5.599, 5.656, 14.896], [5.417, 3.783, 24.237], [8.005, 2.034, 23.129], [2.604, 3.985, 18.673], [7.778, 5.886, 20.963], [1.639, 3.785, 22.846], [0.672, 0.836, 19.645], [2.84, 9.262, 21.006], [9.417, 7.283, 22.64], [6.889, 0.283, 22.842], [10.442, 8.812, 19.882], [5.907, 2.509, 17.627], [9.48, 0.297, 20.473], [0.164, 3.784, 24.235], [9.664, 8.833, 17.541], [2.753, 5.536, 23.13], [1.309, 5.537, 24.653], [9.421, 0.288, 22.645], [0.327, 4.301, 17.27], [4.167, 7.282, 22.646], [6.562, 2.031, 24.656], [3.888, 1.389, 14.312], [8.939, 9.077, 15.806], [10.381, 5.959, 19.386], [4.335, 0.111, 20.603], [1.982, 2.6, 14.701], [8.194, 1.87, 20.765], [8.096, 3.871, 18.298], [3.241, 1.88, 20.976], [0.164, 7.284, 24.227], [8.432, 5.368, 15.812], [1.636, 7.285, 22.835], [4.119, 9.032, 24.602], [8.003, 9.033, 23.122], [9.23, 5.353, 17.619], [8.148, 9.075, 20.969], [6.887, 7.284, 22.834], [1.311, 9.031, 24.652], [1.778, 9.448, 19.323], [9.368, 9.035, 24.597], [4.117, 5.537, 24.607], [5.979, 0.778, 19.515], [3.176, 5.56, 20.977], [1.981, 0.226, 13.789], [10.43, 7.046, 16.984], [3.282, 0.683, 16.213], [4.51, 3.196, 14.927], [1.05, 7.77, 14.241], [2.546, 5.987, 16.389], [7.63, 10.458, 14.293], [6.734, 3.6, 15.431], [7.903, 2.236, 13.228], [3.175, 4.992, 14.342], [10.287, 1.288, 15.123], [9.253, 7.113, 14.329], [1.186, 1.912, 17.207], [2.319, 7.672, 18.513], [2.508, 8.456, 15.965], [5.436, 6.555, 20.806], [4.896, 10.378, 13.17], [3.393, 10.168, 10.921], [1.767, 8.662, 12.311]]}, "structure_after_r2SCAN": {"cell_angstrom": [10.5, 10.5, 30.0], "elements": "O O Si O O O O Si Si O O Si O O O Si O O Si Si Si O O Si O O O Si O O Si Si O O O O O Si Si O O O Si Si O O Si O O Si O O O O O O O O O Si O Si Si O O O O Si Si O O Si Hf O O O Hf Hf O O O Hf O Hf O Hf Hf O O Hf Hf O O O O Hf O O O O Hf Hf O Hf Hf O O O O O O O O O Hf Hf Hf Hf O O O O O Hf O O Hf O O O O Hf O O O Hf Hf O O O Hf O O O O O O O O O O Ac Ac O Ac O Ac Ac O Ac Pm O O Pm", "tags": "10001011101011000110110111110011001110110101000100010101111001010000100011221212111121222222212221121212211211221112122212211111111212221122122111111111111111111111", "positions_angstrom": [[6.135, 3.424, 11.917], [0.514, 7.755, 8.139], [7.578, 5.099, 6.178], [5.448, 2.96, 7.532], [0.088, 8.637, 10.636], [6.96, 9.418, 5.96], [8.083, 7.641, 11.376], [7.683, 2.954, 11.761], [2.776, 0.47, 9.643], [1.35, 4.02, 5.593], [2.727, 6.589, 12.141], [0.034, 3.964, 6.578], [1.629, 1.434, 10.299], [0.626, 2.156, 12.61], [3.249, 5.728, 5.823], [6.077, 6.374, 8.431], [7.47, 6.648, 5.604], [9.686, 5.973, 9.682], [1.179, 2.722, 11.203], [3.808, 7.034, 6.588], [4.933, 2.585, 11.255], [3.824, 2.278, 12.36], [5.039, 7.69, 5.759], [1.15, 1.535, 14.038], [0.274, 5.624, 11.941], [7.857, 2.129, 10.335], [5.536, 1.083, 10.834], [5.934, 7.071, 14.12], [6.71, 7.757, 7.864], [0.316, 5.029, 7.769], [7.946, 0.733, 9.47], [6.47, 7.41, 11.228], [4.504, 6.445, 7.962], [2.979, 3.756, 7.664], [10.483, 3.49, 10.399], [5.708, 8.844, 11.018], [7.19, 8.045, 14.306], [4.164, 3.02, 8.489], [9.747, 4.879, 10.863], [9.537, 9.269, 12.793], [4.05, 3.232, 5.341], [1.834, 6.022, 9.733], [5.555, 2.891, 5.925], [9.139, 8.911, 11.24], [9.461, 0.794, 8.772], [3.743, 1.508, 8.897], [9.966, 0.881, 7.242], [8.164, 10.048, 10.56], [0.534, 10.145, 6.929], [2.902, 4.169, 6.073], [2.411, 9.718, 8.669], [6.18, 6.376, 10.017], [6.595, 4.036, 5.413], [5.899, 6.652, 12.516], [0.008, 2.388, 6.965], [6.014, 0.964, 15.37], [4.454, 7.613, 14.456], [8.414, 4.432, 11.621], [2.204, 4.008, 11.464], [0.559, 6.25, 8.78], [9.084, 4.483, 6.012], [4.981, 10.204, 11.513], [1.488, 8.949, 7.583], [4.537, 3.548, 9.97], [8.576, 0.774, 6.432], [6.12, 1.372, 5.75], [6.996, 5.216, 7.713], [7.029, 0.372, 6.686], [1.839, 5.6, 11.304], [2.605, 8.134, 6.697], [6.599, 0.377, 8.311], [6.583, 7.89, 6.24], [1.988, 5.685, 18.005], [5.859, 4.063, 19.981], [6.927, 5.474, 24.599], [2.008, 0.226, 22.793], [7.198, 2.704, 19.37], [3.119, 8.973, 23.075], [6.244, 9.424, 17.374], [9.785, 3.725, 22.595], [5.736, 8.665, 20.23], [5.285, 0.643, 17.229], [3.74, 0.096, 18.721], [3.94, 3.722, 20.309], [4.485, 1.976, 24.564], [7.242, 9.269, 19.05], [0.533, 0.223, 24.181], [4.538, 0.227, 22.599], [9.734, 1.976, 24.555], [3.122, 1.976, 23.084], [8.369, 5.474, 23.072], [9.732, 5.479, 24.551], [6.929, 8.969, 24.6], [8.474, 7.573, 18.638], [1.676, 1.974, 24.608], [5.784, 0.221, 24.184], [4.536, 3.723, 22.6], [8.927, 10.362, 18.581], [1.187, 9.778, 17.385], [7.255, 3.722, 22.793], [9.551, 7.111, 20.432], [5.782, 7.221, 24.178], [5.996, 5.609, 14.835], [5.783, 3.722, 24.185], [8.371, 1.973, 23.077], [2.965, 3.976, 18.619], [8.092, 5.822, 20.93], [2.006, 3.724, 22.794], [0.999, 0.77, 19.636], [3.164, 9.198, 20.965], [9.783, 7.223, 22.588], [7.255, 0.223, 22.79], [10.766, 8.747, 19.882], [6.134, 2.414, 17.657], [9.796, 0.238, 20.418], [0.53, 3.724, 24.183], [9.968, 8.757, 17.494], [3.119, 5.476, 23.078], [1.675, 5.477, 24.602], [9.787, 0.228, 22.593], [0.623, 4.217, 17.284], [4.533, 7.222, 22.594], [6.928, 1.97, 24.604], [4.113, 1.374, 14.27], [9.215, 9.032, 15.794], [10.699, 5.907, 19.371], [4.651, 0.036, 20.537], [2.238, 2.566, 14.725], [8.513, 1.818, 20.75], [8.396, 3.744, 18.265], [3.638, 1.845, 20.927], [0.53, 7.224, 24.175], [8.748, 5.249, 15.829], [2.002, 7.224, 22.783], [4.486, 8.972, 24.55], [8.369, 8.973, 23.07], [9.529, 5.26, 17.619], [8.467, 9.026, 20.939], [7.253, 7.223, 22.782], [1.677, 8.971, 24.6], [2.089, 9.365, 19.27], [9.734, 8.975, 24.545], [4.484, 5.477, 24.555], [6.326, 0.678, 19.529], [3.571, 5.523, 20.956], [2.12, 0.231, 13.71], [10.717, 6.959, 16.96], [3.554, 0.614, 16.153], [4.801, 3.158, 14.775], [1.237, 7.818, 14.188], [2.802, 5.891, 16.258], [7.958, 10.442, 14.263], [7.016, 3.512, 15.444], [8.032, 2.235, 13.153], [3.538, 5.028, 14.132], [10.494, 1.291, 15.134], [9.507, 7.013, 14.33], [1.511, 1.873, 17.211], [2.617, 7.608, 18.443], [2.761, 8.423, 15.873], [5.797, 6.493, 20.813], [5.038, 10.372, 13.105], [3.419, 10.128, 10.923], [1.627, 8.852, 12.292]]}, "notes_on_the_results": {"known_limit": "Where our DFT code holds a lanthanide's 4f shell in the core, it uses pslibrary's PAW files with an added f projector. That projector was set by agreement with VASP, so a repeat in VASP isn't wholly independent. "}, "run_times": ["melt and quench of 2 cells with the learned potential PET-MAD, 64 runs (164 atoms): 2,032 to 6,404 s each on 4 vCPUs (AMD EPYC, Intel Xeon).", "r²SCAN relaxation in our DFT code, 127 runs (164 atoms): 385 to 2,608 s each on 16 vCPUs (AMD EPYC, Intel Xeon).", "HSE06 single point in our DFT code, 4 runs (164 atoms): 927 to 1,540 s each on 16 vCPUs (AMD EPYC)."]}